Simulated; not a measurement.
{"formula": "Y4PtZn", "space_group": "F-43m", "property": "Bader charges", "method": {"name": "r²SCAN, with Bader's analysis of the density", "program": "our DFT code", "known_error": "In our tests on over 100 crystals, our DFT code's and VASP's mean charges of an element differed by 0.01 e in the median, and by about 0.3 e at most, in perchlorates, where our DFT code's match a calculation with all the electrons."}, "notes": ["Sites are numbered by element in the order of the structure's list, and are given only where an element's atoms differ by 0.05 e or more.", "A Bader charge is not an oxidation state: in a salt it's usually smaller, and in an alloy it also counts how the atoms share the space.", "Our own script averages the atoms' charges, and gives any maximum of the density on a bond between two like atoms of a non-metal or metalloid to those atoms.", "Electrons between the atoms, as in an electride, count as an atom's unless the density has a maximum there.", "The values leave out spin–orbit coupling."], "structure": {"cell": {"a": 13.526}, "sites": [["Y", "16e", 0.1069, 0.1069, 0.1069], ["Y", "24f", 0.3141, 0, 0], ["Y", "24g", 0.5585, 0.25, 0.25], ["Pt", "16e", 0.8943, 0.8943, 0.8943], ["Zn", "16e", 0.3293, 0.3293, 0.3293]], "relaxed_in": "r²SCAN", "starting_structure": "a calculated one from the Alexandria database"}, "values": {"mean_charges_e": {"Y": 1.18, "Pt": -2.78, "Zn": -1.6}, "charges_of_unlike_sites_e": {"Y1": 1.43, "Y2": 0.89, "Y3": 1.29}, "mean_basin_volumes_Å3": {"Y": 20.8, "Pt": 36.4, "Zn": 31.6}, "electrons_outside_the_atoms_per_formula_unit": 0.32}, "ground_state": {"method": "r²SCAN", "program": "our DFT code", "energy_above_hull_meV_per_atom": 26, "magnetic_order": "none"}, "notes_on_the_results": {"notes": ["The density has maxima away from the nuclei, whose 0.32 electrons per formula unit belong to no atom.", "The basins leave out 2% of the cell, where the density is under 0.001 electrons per bohr³ or belongs to no atom."]}, "run_times": {"this_property": ["Our DFT code, r²SCAN single point with Bader charges (24 atoms, 6×6×6 k-mesh): 47 s on 16 vCPUs (Intel Xeon)."]}}